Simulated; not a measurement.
{"molecule": "BMe(NEtMe)", "what": "The cross section and rate for the ionisation of (ethylmethylamido)(methyl)boron by electrons, with its polarisability, in the gas", "formula": "C4H11BN", "ligands": {"Me": "methyl", "NEtMe": "ethylmethylamido"}, "about": "Each species is calculated as one molecule in vacuum, in its lowest form found. Molecules are chosen to fill series, and some have never been made.", "series": ["The ions of MMe(NEtMe), in the gas", "The ions of B(NEtMe)X, in the gas", "The ions of BMeX, in the gas"], "method": {"structure": "The lowest form found of the neutral, a doublet, from starts that the learned potential OrbMol-v2 proposed. It was relaxed in ωB97X-D3(BJ), in PySCF.", "cross_section": "The binary-encounter-Bethe (BEB) model of Kim and Rudd (Phys. Rev. A 50, 3954), a formula with no fitted constant, on the binding and kinetic energies of Hartree–Fock orbitals from PySCF 2.15.1. Those are in def2-TZVP. The level with the largest share (100%) of the orbital that ωB97X-D3(BJ)'s ion lacks is moved to ωB97M-V's vertical ionisation energy, as is any that lies above that, and the others keep Hartree–Fock's energies, which are often too deep. The rates depend strongly on those levels, so they're rougher than the peak. It's the total over all the ions that a collision gives, but leaves out excitation followed by autoionisation. Orbitals of like energies are listed together.", "on_G₀W₀'s_levels": "The same sum, on ωB97X-D3(BJ)'s orbitals in that basis, with their binding energies from PySCF's G₀W₀ (density-fitted, by analytic continuation), and with no level moved. Each estimates a band of the photoelectron spectrum, without spin–orbit coupling, though beyond about 20 eV a real band often breaks up into satellites. Levels that DFT puts deeper than 40 eV only keep DFT's energies, and are marked so. A level's make-up is Löwdin's, in the free atoms' orbitals. Each spin has levels of its own, which only roughly stand for the ion's multiplets.", "dipole_and_polarisability": "ωB97M-V without its VV10 term, in PySCF, with all electrons in x2c-TZVPPall and diffuse functions. The polarisability is the electronic part alone, from the dipole in small static fields."}, "checks_against_measurements": ["On 13 measured peak cross sections of main-group molecules (etchants, CO2 and halides of Si, Ga, Ge and Sn), BEB on Hartree–Fock's levels is off by a mean of 1.54 Å² (20.6%), and it misses the limits that were set beforehand (20% in values, 50% in their differences, and 85% of those with the right sign). Its mean signed error is -9.8%, and its largest is 3.71 Å². Its differences between related molecules are 38% off, and 10 of the 11 that are clearly not zero have the right sign. On those 13, BEB on G₀W₀'s levels is off by 22.7%, and misses the limits too. On 7 more (alcohols, oxides of nitrogen and C2H2), which are too few to judge, the two are off by 12.5% and 20.6%, or 16.1% and 19.5% with a rough value for SiMe4.", "The rates, and the cross sections away from the peak, aren't checked.", "On 240 measured photoelectron bands up to 20 eV, of 50 small closed-shell molecules with no metal (matched in order), G₀W₀ is off by a mean of 0.24 eV (1.6%) and at most 1.0 eV, which passes the limit of 3% that was set beforehand. On 58 measured first bands of closed shells, many with heavy atoms, G₀W₀ is off by a mean of 0.15 eV (1.3%) and at most 0.5 eV, which passes the limit of 3% that was set beforehand. Radicals' aren't checked.", "On 16 measured polarisabilities (of hydrides, halides, three metallocenes and OsO4), ωB97M-V is off by a mean of 0.31 Å³ (3.6%), which passes the limit of 6% that was set beforehand, as do its trends. It had no case like this one, so this counts as unchecked."], "vertical_ionisation_energy_eV": {"ωB97M-V": 6.76, "PBE0-D3(BJ)": 6.97, "r²SCAN-D4": 7.02, "B2GP-PLYP-D3(BJ)": 6.85, "CCSD(T)": 6.89}, "Hartree–Fock_orbitals_[binding_eV,kinetic_eV,electrons]": [[8.1, 26.8, 1, "moved to the ionisation energy"], [10.2, 39.1, 1], [10.4, 40.9, 1], [13.0, 33.5, 2], [13.3, 33.6, 2], [14.1, 29.9, 3], [14.4, 28.3, 1], [14.5, 31.4, 1], [14.7, 25.2, 2], [14.9, 28.8, 2], [15.2, 27.3, 1], [15.9, 30.5, 2], [16.4, 30.2, 2], [17.3, 28.6, 2], [18.7, 33.0, 2], [22.4, 37.7, 2], [25.0, 37.5, 2], [25.4, 33.8, 2], [27.5, 37.0, 2], [33.0, 47.5, 2], [206.3, 296.7, 2], [305.6, 435.9, 8], [423.3, 601.8, 2]], "BEB_cross_section_Å²": {"8 eV": 0.237, "10 eV": 0.603, "12 eV": 1.09, "15 eV": 2.11, "20 eV": 5.32, "30 eV": 10.2, "50 eV": 14.3, "70 eV": 15.1, "100 eV": 14.7, "200 eV": 11.6, "500 eV": 6.79, "1000 eV": 4.11}, "its_peak": {"eV": 74, "Å²": 15.2}, "BEB_rate_coefficient_for_Maxwellian_electrons_m³_per_s": {"kT = 2 eV": {"value": 7.5e-16, "with_the_methods'_highest_and_lowest_ionisation_energies": [6.5e-16, 7.5e-16]}, "kT = 3 eV": {"value": 4e-15, "with_the_methods'_highest_and_lowest_ionisation_energies": [3.7e-15, 4e-15]}, "kT = 5 eV": {"value": 2.1e-14, "with_the_methods'_highest_and_lowest_ionisation_energies": [2e-14, 2.1e-14]}, "kT = 10 eV": {"value": 1e-13, "with_the_methods'_highest_and_lowest_ionisation_energies": [1e-13, 1e-13]}}, "on_G₀W₀'s_levels": {"G₀W₀_levels_[binding_eV,kinetic_eV,electrons,make-up]": [[7.2, 27.1, 1, "61% B 2p"], [9.6, 40.8, 2, "59% N 2p"], [12.3, 34.4, 2, "49% C 2p, 30% H 1s"], [12.6, 34.0, 2, "52% C 2p, 30% H 1s"], [13.4, 30.5, 3, "59% C 2p, 33% H 1s"], [13.7, 30.6, 3, "62% C 2p, 27% H 1s"], [14.0, 26.0, 2, "57% C 2p, 36% H 1s"], [14.3, 27.7, 2, "59% C 2p, 34% H 1s"], [14.9, 31.2, 2, "53% C 2p, 26% H 1s"], [15.3, 31.0, 2, "52% C 2p, 20% H 1s"], [16.1, 29.6, 2, "52% C 2p, 21% N 2p"], [17.2, 33.0, 2, "42% C 2p, 27% N 2p"], [20.1, 38.8, 2, "29% H 1s, 28% C 2s"], [22.3, 34.6, 1, "49% C 2s, 33% H 1s"], [22.3, 37.4, 3, "41% C 2s, 31% H 1s"], [24.2, 38.0, 2, "53% C 2s, 26% H 1s"], [28.2, 48.2, 2, "44% N 2s, 23% C 2s"], [185.9, 296.2, 2, "99% B 1s", "DFT's"], [279.7, 435.5, 8, "99% C 1s", "DFT's"], [392.3, 601.3, 2, "100% N 1s", "DFT's"]], "BEB_cross_section_Å²": {"8 eV": 0.136, "10 eV": 0.511, "12 eV": 1.04, "15 eV": 2.48, "20 eV": 6.19, "30 eV": 11.6, "50 eV": 15.9, "70 eV": 16.7, "100 eV": 16.1, "200 eV": 12.6, "500 eV": 7.34, "1000 eV": 4.43}, "its_peak": {"eV": 72, "Å²": 16.7}, "BEB_rate_coefficient_for_Maxwellian_electrons_m³_per_s": {"kT = 2 eV": 6.8e-16, "kT = 3 eV": 4.2e-15, "kT = 5 eV": 2.4e-14, "kT = 10 eV": 1.2e-13}, "agreement": "Its first level, at 7.17 eV, is 6% above ωB97M-V's vertical ionisation energy. Its peak is 10% above that on Hartree–Fock's levels, and its rate at kT = 3 eV is 4% above theirs."}, "in_ωB97M-V": {"dipole_moment_D": 1.94, "mean_polarisability_Å³": 12.0}, "atoms_in_ωB97X-D3(BJ)_Å": "B 0.000 0.000 0.000; C 0.112 1.475 0.536; H 0.910 1.553 1.297; H -0.831 1.789 1.020; H 0.337 2.207 -0.252; C -1.771 -3.026 0.024; C -0.353 -2.467 0.092; N -0.273 -1.149 0.723; C -0.514 -1.150 2.163; H -1.774 -4.000 -0.491; H -2.428 -2.339 -0.533; H -2.205 -3.180 1.024; H 0.304 -3.165 0.643; H 0.057 -2.367 -0.923; H -0.337 -0.149 2.576; H 0.166 -1.859 2.667; H -1.550 -1.441 2.404", "run_times": ["ωB97X-D3(BJ) relaxations of a neutral species, with its vibrations, and its single points in four functionals and with spin–orbit coupling, and its ions at that structure, its Hartree–Fock orbitals and its dipole in small fields, in PySCF (17 atoms): 502 s on 8 vCPUs (AMD EPYC).", "ωB97X-D3(BJ) single points of a neutral and its cation, with the neutral's Hartree–Fock orbitals and G0W0 levels, in PySCF (17 atoms): 107 s on 4 vCPUs (AMD EPYC)."]}